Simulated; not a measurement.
{"formula": "CeFeSi2", "space_group": "P-1", "property": "plasma frequency and Fermi velocity", "method": {"name": "r²SCAN", "program": "The DFT code and BoltzTraP2 26.3.1", "known_error": "In our tests on 28 metals, its plasma frequencies missed the measured ones by 13% in the median and were mostly too high, most of all in the magnets Fe and FeSn, at 1.7 and 2.6 times the measured."}, "notes": ["BoltzTraP2 interpolated the bands from 9730 irreducible k-points. The sums over the Fermi surface are at 300 K, without spin–orbit coupling. The plasma frequency is Drude's, unscreened. All electrons are taken to have one mean free path λ, which isn't calculated. Correlations that make electrons heavier are left out.", "These are the figures of the magnetic order that is given, and can change much with that order.", "Where Ce's 4f states lie at the Fermi level, their correlation can make the real velocity and plasma frequency far lower.", "The remaining notes are on the crystal's structure and ground state.", "r²SCAN leaves the 4f electron of trivalent Ce at the Fermi level, which can make an insulator a metal. A partly filled 4f shell has several states in r²SCAN, and a calculation can end in one that is up to 0.1 eV per atom above the lowest.", "r²SCAN can give a metal moments that are too large, or that the real one lacks, and can choose the wrong order."], "values": {"plasma_frequency_eV": 0.94, "rms_fermi_velocity_1e5_m_per_s": 1.01, "resistivity_times_mean_free_path_1e-16_ohm_m2": 61.3, "lowest_plasma_frequency_eV": 0.84, "highest_plasma_frequency_eV": 1.03, "resistivity_times_mean_free_path_along_best_axis_1e-16_ohm_m2": 51.9, "resistivity_times_mean_free_path_along_worst_axis_1e-16_ohm_m2": 74.0}, "structure": {"cell": {"a": 4.044, "b": 4.317, "c": 8.089, "alpha": 75.62, "beta": 89.85, "gamma": 89.85}, "sites": [["Ce", "2i", 0.2484, 0.3876, 0.2079], ["Fe", "2i", 0.2504, 0.1132, 0.6118], ["Si", "2i", 0.2501, 0.0484, 0.9063], ["Si", "2i", 0.2496, 0.6744, 0.5029]], "relaxed_in": "r²SCAN", "starting_structure": "a calculated one from the Materials Project"}, "ground_state": {"method": "r²SCAN", "program": "dft", "energy_above_hull_meV_per_atom": 0, "magnetic_order": "antiferromagnetic"}, "notes_on_the_results": {"notes": ["The plasma frequency is 1.03 eV at 27° from [110], 0.95 at 30° from the normal to the bc plane and 0.84 at 13° from [1−11], with a root mean square of 0.94. On their own k-mesh, these sums have 0.58 states per eV and atom at the Fermi level.", "The resistivity times λ is 51.9 × 10⁻¹⁶ Ω m² at 26° from [110], 61.7 at 27° from the normal to the bc plane and 74.0 at 16° from [1−11], with a harmonic mean of 61.3.", "The remaining notes are on the crystal's structure and ground state.", "The crystal's structure is within 0.1 Å of space group P2_1/m.", "The crystal's relaxation began in space group Cmcm with 8 atoms in the primitive cell, and didn't keep that symmetry.", "Against the structure on which the magnetic orders were first compared, the lowest one's relaxation shifts atoms by up to 0.35 Å."]}, "run_times": {"this_property": ["r²SCAN single point with band energies, 35 runs (16 atoms, 360 k-points, spin-polarised): from 5.2 min to 9.2 min (both of those: bands at 513 k-points) on 16 vCPUs (AMD EPYC), summing to 3.8 h.", "BoltzTraP2, band interpolation and Boltzmann transport, 3 runs (16 atoms, 24 bands): from 7 s (141 irreducible k-points) to 15 s (1,154 irreducible k-points) on 4 vCPUs (AMD EPYC), summing to 30 s.", "BoltzTraP2, band interpolation and Boltzmann transport, 2 runs (16 atoms, 24 bands): 24 s (3,439 irreducible k-points) and 4.3 min (9,730 irreducible k-points) on 32 vCPUs.", "Together these used 64 vCPU-hours."]}}